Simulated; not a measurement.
{"formula": "Rb2PbIBr6", "space_group": "P-1", "property": "relaxed structure and formation energy", "method": {"name": "r²SCAN+rVV10", "program": "dft"}, "notes": ["The values with spin–orbit coupling rest on a further run, with no atom moved. All the others leave it out. In our tests on four compounds of Pb, formation energies lay 0.12 eV per atom below measured enthalpies on average without the coupling, and 0.03 below with it.", "The hull is built from a list of measured and predicted phases of these elements, in the same method. Most of those were relaxed by a learned potential and then loosely by DFT, which in a few left the potential's cell as it was.", "Without spin–orbit coupling, which lowers free atoms of Tl, Pb, Bi and Po, the cohesive energy is too high.", "The states at the Fermi level are averaged over about 0.1 eV.", "A label such as Br1 counts that element's sites, in the structure's order.", "The formation energy is relative to bcc Rb, fcc Pb, solid I₂ and solid Br₂.", "Our list of phases has no other structure of this formula, so none was compared."], "caution": "Some of these results are doubtful; see the notes after them.", "values": {"formation_energy_eV_per_atom": -1.073, "energy_above_hull_meV_per_atom": 105, "cohesive_energy_eV_per_atom": 2.58, "band_gap_eV": 0.0, "states_at_fermi_level_per_eV_per_atom": 0.24, "unenhanced_sommerfeld_coefficient_mJ_per_K2_per_mol_of_atoms": 0.56, "density_g_per_cm3": 4.53, "volume_Å3_per_atom": 36.06, "magnetic_order": "none", "formation_energy_with_spin_orbit_eV_per_atom": -1.051, "band_gap_with_spin_orbit_eV": 0.0, "states_at_fermi_level_with_spin_orbit_per_eV_per_atom": 0.24, "dimensions_of_bonding": 3, "is_polar": false, "nearest_neighbours_Å": {"I–Br": 2.71, "Pb–Br": 2.79, "Rb–Br": 3.51}, "neighbours": {"Rb": "9 Br at 3.51 to 4.10 Å and 1 I at 3.73 Å", "Pb": "6 Br (2 at 2.79, 2 at 2.86 and 2 at 3.03 Å) [PbBr₆ octahedron, angles 85 to 95°]", "I": "2 Br at 2.71 Å (180° apart) and 2 Rb at 3.73 Å", "Br1": "1 Pb at 2.86 Å and 3 Rb (1 at 3.51, 1 at 3.68 and 1 at 3.78 Å)", "Br2": "1 I at 2.71 Å, 1 Pb at 3.03 Å (I–Br–Pb 108°) and 3 Rb (1 at 3.52, 1 at 4.05 and 1 at 4.10 Å)", "Br3": "1 Pb at 2.79 Å, 1 Br at 3.13 Å (Pb–Br–Br 153°) and 3 Rb (1 at 3.60, 1 at 3.66 and 1 at 3.82 Å)"}, "lowest_mixture_of_other_formulas": [{"formula": "RbIBr2", "space_group": "Pnma", "share_of_atoms": 0.4, "formation_energy_eV_per_atom": -1.09, "structure_is_from": "our own calculations"}, {"formula": "RbPb2Br5", "space_group": "I4/mcm", "share_of_atoms": 0.4, "formation_energy_eV_per_atom": -1.324, "structure_is_from": "the Materials Project"}, {"formula": "RbBr3", "space_group": "Pnma", "share_of_atoms": 0.2, "formation_energy_eV_per_atom": -1.063, "structure_is_by_analogy": true}], "energy_above_that_mixture_meV_per_atom": 105}, "structure": {"cell": {"a": 6.778, "b": 7.378, "c": 8.452, "alpha": 69.25, "beta": 66.73, "gamma": 87.7}, "sites": [["Rb", "2i", 0.1969, 0.277, 0.3169], ["Pb", "1a", 0, 0, 0], ["I", "1h", 0.5, 0.5, 0.5], ["Br", "2i", 0.2116, 0.815, 0.2393], ["Br", "2i", 0.2333, 0.4027, 0.8625], ["Br", "2i", 0.302, 0.9344, 0.6926]], "relaxed_in": "r²SCAN+rVV10", "before_relaxation": {"source": "a calculated one from the Alexandria database", "space_group": "P1", "cell": {"a": 7.88, "b": 8.019, "c": 8.455, "alpha": 112.06, "beta": 112.04, "gamma": 99.69}, "sites": [["Rb", "1a", 0, 0, 0], ["Rb", "1a", 0.4334, 0.457, 0.8969], ["Pb", "1a", 0.6921, 0.2177, 0.4883], ["I", "1a", 0.1856, 0.713, 0.4824], ["Br", "1a", 0.4041, 0.4004, 0.4366], ["Br", "1a", 0.4553, 0.9241, 0.0784], ["Br", "1a", 0.5313, 0.019, 0.6823], ["Br", "1a", 0.8463, 0.4056, 0.2817], ["Br", "1a", 0.9174, 0.5261, 0.8941], ["Br", "1a", 0.9808, 0.0368, 0.5569]]}}, "notes_on_the_results": {"notes": ["DFT reaches this structure both by itself and after a learned potential has taken the relaxation's first steps. No distortion of lower symmetry was looked for, except any that an order of spins or orbitals brings, so the crystal may be unstable against one.", "The crystal's relaxation began in space group P1 with 10 atoms in the primitive cell, and ended within 0.03 Å of the higher symmetry of space group P-1.", "No moments survive from a start with parallel spins.", "In our runs, under 1% of the halogen-rich crystals that began from a measured structure were metals without moments. So the real crystal may distort, split its valences or take moments, and have a gap, though HSE06 seldom opened one in such a metal's own structure."], "on_the_method": {"known_error": "On compounds with a large volume per atom in our tests, it missed measured formation enthalpies by 0.06 eV per atom and volumes by 1.7% on average. Its competing phases and elements may have used any of our builds. Put on one zero, their energies agreed within 0.13 meV per atom in nine of ten, but about one magnetic run in fifty ended in another state."}}, "run_times": {"relaxation_and_ground_state": ["The learned potential PET-MAD, first guess at the structure, which DFT may not use (10 atoms): 18 s on 4 vCPUs (AMD EPYC).", "r²SCAN+rVV10 single point, 4 runs (10 atoms): from 6 s (64 k-points, light settings) to 14 s (64 k-points, spin-polarised, light settings) on 16 vCPUs (Intel Xeon), summing to 38 s.", "r²SCAN+rVV10 relaxation, 7 runs (10 atoms): from 13 s (48 k-points, 2 steps) to 2.1 min (100 k-points, spin-polarised, 18 steps) on 16 vCPUs (Intel Xeon), summing to 7.5 min.", "r²SCAN+rVV10 single point with band energies (10 atoms, 150 k-points, bands at 364 k-points): 36 s on 16 vCPUs (Intel Xeon).", "r²SCAN+rVV10 single point with density of states (10 atoms, 64 k-points, 512-point k-mesh for the density of states): 21 s on 16 vCPUs (Intel Xeon).", "r²SCAN+rVV10+SOC single point with density of states (10 atoms, 64 k-points, 512-point k-mesh for the density of states): 2.0 min on 16 vCPUs (Intel Xeon).", "Together these used 3.0 vCPU-hours."]}}